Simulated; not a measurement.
{"formula": "LuTaO4", "space_group": "P2_1/c", "property": "relaxed structure and formation energy", "method": {"name": "r²SCAN", "program": "dft", "known_error": "On oxides and halides in our tests, it missed measured formation enthalpies by 0.07 eV per atom and volumes by 1% on average. Its competing phases and elements may have used any of our builds. Put on one zero, their energies agreed within 0.13 meV per atom in nine of ten, but about one magnetic run in fifty ended in another state."}, "notes": ["A learned potential took the relaxation's first steps, and DFT finished it. No distortion of lower symmetry was looked for, except any that an order of spins or orbitals brings, so the crystal may be unstable against one.", "The values with spin–orbit coupling rest on a further run, with no atom moved. All the others leave it out.", "The hull is built from a list of measured and predicted phases of these elements, in the same method. Most of those were relaxed by a learned potential and then loosely by DFT, which in a few left the potential's cell as it was.", "In our tests the cohesive energies of 22 transition metals missed by 0.4 eV per atom on average, and a compound carries its elements' errors in proportion.", "A label such as O1 counts that element's sites, in the structure's order.", "The formation energy is relative to hcp Lu (ferromagnetic in r²SCAN, unlike the real metal; the moments lower that metal by about 25 meV per Lu atom), bcc Ta and O₂ molecules.", "In a wide-gap oxide of Ti, V, Nb, Ta, Mo or W, the gap in r²SCAN is typically 0 to 15% below the measured edge of absorption, by our tests.", "With spin–orbit coupling a gap in r²SCAN is usually too narrow, so it needn't be nearer the real one than the gap without."], "caution": "Some of these results are doubtful; see the notes after them.", "structure": {"cell": {"a": 7.481, "b": 5.239, "c": 7.486, "beta": 98.03}, "sites": [["Lu", "4e", 0.1474, 0.2227, 0.383], ["Ta", "4e", 0.3355, 0.731, 0.1816], ["O", "4e", 0.1066, 0.5199, 0.1744], ["O", "4e", 0.18, 0.0129, 0.1135], ["O", "4e", 0.3293, 0.619, 0.9339], ["O", "4e", 0.4306, 0.0991, 0.8107]], "relaxed_in": "r²SCAN", "before_relaxation": {"source": "a guess, made by putting other elements into another crystal's structure, and relaxing or resizing it with learned potentials", "space_group": "P2_1/c", "cell": {"a": 7.456, "b": 5.241, "c": 7.502, "beta": 98.57}, "sites": [["Lu", "4e", 0.1471, 0.2237, 0.3833], ["Ta", "4e", 0.3346, 0.7326, 0.182], ["O", "4e", 0.1066, 0.5178, 0.1723], ["O", "4e", 0.1765, 0.0122, 0.1136], ["O", "4e", 0.3279, 0.6201, 0.934], ["O", "4e", 0.4312, 0.098, 0.8113]]}}, "values": {"formation_energy_eV_per_atom": -3.505, "energy_above_hull_meV_per_atom": 20, "cohesive_energy_eV_per_atom": 7.45, "band_gap_eV": 4.2, "gap_is_direct": false, "least_direct_gap_eV": 4.3, "density_g_per_cm3": 9.6, "volume_Å3_per_atom": 12.1, "magnetic_order": "none", "formation_energy_with_spin_orbit_eV_per_atom": -3.5, "band_gap_with_spin_orbit_eV": 4.06, "least_direct_gap_with_spin_orbit_eV": 4.15, "dimensions_of_bonding": 3, "is_polar": false, "nearest_neighbours_Å": {"Ta–O": 1.9, "Lu–O": 2.17}, "neighbours": {"Lu": "8 O at 2.17 to 2.89 Å", "Ta": "6 O at 1.90 to 2.06 Å [TaO₆ octahedron, angles 78 to 99°]", "O1": "1 Ta at 2.03 Å and 3 Lu (1 at 2.17, 1 at 2.20 and 1 at 2.58 Å)", "O2": "1 Ta at 1.90 Å and 3 Lu (1 at 2.20, 1 at 2.34 and 1 at 2.89 Å)", "O3": "2 Ta at 1.94 and 2.05 Å and 1 Lu at 2.25 Å", "O4": "2 Ta at 1.96 and 2.06 Å (130° apart) and 1 Lu at 2.44 Å"}, "shortest_distances_of_other_pairs_Å": {"Lu–Ta": 3.39, "Ta–Ta": 3.64, "Lu–Lu": 3.75}, "lowest_mixture_of_other_formulas": [{"formula": "LuTa3O9", "space_group": "P2_1/m", "share_of_atoms": 0.542, "formation_energy_eV_per_atom": -3.286, "structure_is_from": "the Materials Project"}, {"formula": "Lu3TaO7", "space_group": "P-1", "share_of_atoms": 0.458, "formation_energy_eV_per_atom": -3.669, "structure_is_by_analogy": true}], "energy_above_that_mixture_meV_per_atom": -44}, "measured": ["Measured on LuTaO4 (phase not stated): density 9.75 g/cm³.", "Measured on LuTaO4 (P2/c): volume 11.92 Å³/atom (diffraction)."], "notes_on_the_results": {"notes": ["In a separate calculation of its elastic constants at 0 K, a strain lowered the structure's energy, so it came out mechanically unstable. These values are for it undistorted.", "Through its 8 O, Lu shares edges with 6 Lu and 4 Ta, and corners with 2 Ta. Through its 6 O, Ta shares edges with 4 Lu, and corners with 2 Lu and 4 Ta (Ta–O–Ta 130 to 140°).", "The crystal lies 20 meV per atom above another structure of this formula, one from the Materials Project in space group P2/c. That structure has a formation energy of −3.525 eV per atom and 11.9 Å³ per atom, and is listed with 12 atoms in its primitive cell. On its own mesh of k-points, that structure's gap is 4.7 eV in r²SCAN. The Materials Project or the COD lists a sample in that space group.", "The relaxed crystal is itself among the listed phases, one built by analogy with a form of CeTaO₄.", "No moments survive from a start with parallel spins.", "The band gap is indirect, from the zone-boundary point k = (0.5, 0, 0) to the zone-boundary point k = (0.5, 0.5, 0). The least direct gap lies at a point near k = (0, 0.2, 0). Here k is in the reciprocal axes of the conventional cell."]}, "run_times": {"relaxation_and_ground_state": ["The learned potential PET-MAD, first guess at the structure, which DFT may not use (24 atoms): 17 s on 4 vCPUs (AMD EPYC).", "r²SCAN single point, 2 runs (24 atoms): 15 s (24 k-points) and 35 s (32 k-points, spin-polarised) on 4 vCPUs (AMD EPYC).", "r²SCAN single point (24 atoms, 128 k-points): 13 s on 16 vCPUs (AMD EPYC).", "r²SCAN relaxation (24 atoms, 32 k-points, 6 steps): 10 s on 16 vCPUs (AMD EPYC).", "r²SCAN single point with band energies, 3 runs (24 atoms, 32 k-points): from 11 s (bands at 30 k-points) to 15 s (bands at 100 k-points) on 16 vCPUs (AMD EPYC), summing to 40 s.", "r²SCAN+SOC single point with band energies, 2 runs (24 atoms, 24 k-points): 25 s (bands at 15 k-points) and 27 s (with a search for the band edges over many further k-points) on 16 vCPUs (AMD EPYC).", "Together these used 35 vCPU-minutes."]}}